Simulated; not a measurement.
{"formula": "Ca4Ni4Si3", "space_group": "Cmcm", "property": "electric field gradients and quadrupole couplings", "method": {"name": "r²SCAN", "program": "our DFT code", "known_error": "In our tests on 74 crystals, 83 quadrupole couplings of various elements lay typically 10% from the measured ones, and within 25% four times in five, though small ones can be far off."}, "notes": ["The gradients are for atoms at rest. Vzz is the tensor's principal value of largest size. A coupling is the size of eQVzz/h, for the isotope's tabulated quadrupole moment Q (Stone, IAEA, INDC(NDS)-0833, 2021). A site's number counts its element's sites in the structure's order."], "caution": "Some of these results are doubtful; see the notes after them.", "values": {"sites": {"Ca1": {"Vzz_1e21_V_per_m2": -3.95, "asymmetry": 0.6, "Vzz_axis": "towards a neighbouring Ni", "isotope": "43Ca", "quadrupole_coupling_size_MHz": 3.9, "highest_NQR_line_MHz": 0.803}, "Ca2": {"Vzz_1e21_V_per_m2": 0.79, "asymmetry": 0.08, "Vzz_axis": "along c", "isotope": "43Ca", "quadrupole_coupling_size_MHz": 0.782, "highest_NQR_line_MHz": 0.167}, "Ca3": {"Vzz_1e21_V_per_m2": -3.5, "asymmetry": 0.47, "Vzz_axis": "at 19° to its shortest bond (to Ni)", "isotope": "43Ca", "quadrupole_coupling_size_MHz": 3.45, "highest_NQR_line_MHz": 0.723}, "Ni1": {"Vzz_1e21_V_per_m2": -5.08, "asymmetry": 0.86, "isotope": "61Ni", "quadrupole_coupling_size_MHz": 19.9, "highest_NQR_line_MHz": 11.1}, "Ni2": {"Vzz_1e21_V_per_m2": 4.45, "asymmetry": 0.28, "isotope": "61Ni", "quadrupole_coupling_size_MHz": 17.4, "highest_NQR_line_MHz": 8.84}, "Si1": {"Vzz_1e21_V_per_m2": 0.99, "asymmetry": 0.26}, "Si2": {"Vzz_1e21_V_per_m2": 4.62, "asymmetry": 0.17}}}, "structure": {"cell": {"a": 4.055, "b": 10.38, "c": 19.422}, "sites": [["Ca", "4a", 0, 0, 0], ["Ca", "4c", 0, 0.2619, 0.25], ["Ca", "8f", 0, 0.4466, 0.6498], ["Ni", "8f", 0, 0.1581, 0.6431], ["Ni", "8f", 0, 0.2727, 0.5342], ["Si", "4c", 0, 0.9573, 0.25], ["Si", "8f", 0, 0.284, 0.0849]], "relaxed_in": "r²SCAN", "starting_structure": "a guess, made by putting other elements into another crystal's structure, and relaxing or resizing it with learned potentials"}, "ground_state": {"method": "r²SCAN", "program": "our DFT code", "energy_above_hull_meV_per_atom": 5, "magnetic_order": "none"}, "notes_on_the_results": {"notes": ["The gradient at Ni1 and Ni2 is less sure than the known error says. In our repeats of gradients over 0.3 × 10²¹ V/m² that passed our other checks, our DFT code's and VASP's sizes differed by over a quarter at 17 of 48 sites of Ni and 12 of 44 of Ir, against 4% of all others.", "At Ni1, Ni2, Si1 and Si2, a coarser mesh of k-points may change the gradient by up to a quarter, or by 0.04 × 10²¹ V/m² where it is small.", "Where the asymmetry is near 1, Vzz's sign and axis say little."]}, "run_times": {"this_property": ["Our DFT code, r²SCAN single point with electric field gradients, 2 runs (22 atoms): 20 s (288 k-points) and 29 s (576 k-points) on 16 vCPUs (AMD EPYC)."]}}